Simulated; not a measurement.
{"formula": "CsY(SO4)2", "space_group": "P-3", "property": "spin–orbit splittings at the band edges", "method": {"name": "r²SCAN with spin–orbit coupling", "program": "dft", "known_error": "In our tests on 11 semiconductors with no atom heavier than tellurium, r²SCAN's split-off energies were typically 5% under the measured ones (in Carrier and Wei, arXiv:cond-mat/0403409), while its gaps are usually too narrow, and its spin splittings have had only one test against measurement (Sakano et al., arXiv:1205.3005)."}, "notes": ["The bands, and so the gap, were made self-consistent with spin–orbit coupling, with no atom moved.", "The crystal has an inversion, which with time reversal keeps every level twofold, so no band's spins are split.", "The remaining notes are on the crystal's structure and ground state.", "The gap in r²SCAN is typically 20 to 30% too narrow, by our tests."], "caution": "The crystal's structure or ground state is in some doubt; see the notes after the results.", "values": {"r²SCAN_gap_without_the_coupling_eV": 6.46, "r²SCAN_gap_with_the_coupling_eV": 6.45, "valence_top_at": "A", "conduction_bottom_at": "Γ", "valence_spin_splitting_meV": 0, "valence_spin_splitting_coefficient_α_eV_Å": 0, "conduction_spin_splitting_meV": 0, "conduction_spin_splitting_coefficient_α_eV_Å": 0}, "structure": {"cell": {"a": 5.319, "c": 8.727}, "sites": [["Cs", "1a", 0, 0, 0], ["Y", "1b", 0, 0, 0.5], ["S", "2d", "1/3", "2/3", 0.2849], ["O", "2d", "1/3", "2/3", 0.1189], ["O", "6g", 0.114, 0.3771, 0.3452]], "relaxed_in": "r²SCAN", "starting_structure": "a calculated one, made by putting other elements into a structure from the Materials Project or the Crystallography Open Database and relaxing it with the learned potential PET-OMat"}, "ground_state": {"method": "r²SCAN", "program": "dft", "energy_above_hull_meV_per_atom": 10, "magnetic_order": "none"}, "notes_on_the_results": {"notes": ["Without the coupling, neither edge is a threefold level that lies clear of the other bands, so no split-off energy is given.", "The remaining notes are on the crystal's structure and ground state.", "The crystal lies 10 meV per atom above another structure of this formula, one built by analogy with a form of RbLuS₂O₈, in space group P2/c."]}, "run_times": {"this_property": ["r²SCAN+SOC single point with band energies (12 atoms, 48 k-points, with a search for the band edges over many further k-points): 9 s on 16 vCPUs (Intel Xeon)."]}}